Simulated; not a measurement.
{"formula": "Zr4NiN2", "space_group": "Cmcm", "property": "surface energy and work function", "of": {"face": "(1 3 0)", "termination": "Ni, with Zr at 0.09 Å beneath it as cut"}, "method": {"name": "r²SCAN on a slab", "program": "dft", "known_error": "In our r²SCAN tests, work functions were 0.2 eV too low on average and up to 0.7 (37 faces of 16 crystals), and five elements' mean surface energies within 21% of measurement; compounds' are untested."}, "notes": ["The slab has no spin, so any moment that Ni would take up at the face is left out.", "The surface stress is rough: in our test on one face of a metal, it went from 0.8 to 1.9 N/m with the mesh and the thickness.", "The slab is bare and stoichiometric. A learned potential (PET-OMat) chose its cut and starting positions, from which r²SCAN relaxed it. A reconstruction may have been missed, and no other thickness was tried."], "values": {"surface_energy_J_per_m2": 1.79, "work_function_eV": 3.58, "tensile_surface_stress_averaged_over_directions_N_per_m": 2.9, "outer_atoms_move_out_from_slab_middle_A": {"Ni": -0.18}}, "structure": {"cell": {"a": 3.296, "b": 10.975, "c": 11.65}, "sites": [["Zr", "4a", 0, 0, 0], ["Zr", "4c", 0, 0.4336, 0.25], ["Zr", "8f", 0, 0.2663, 0.6106], ["Ni", "4c", 0, 0.1131, 0.25], ["N", "8f", 0, 0.3659, 0.0604]], "relaxed_in": "r²SCAN", "starting_structure": "a calculated one from the Alexandria database", "slab": {"atoms": 70, "thickness_A": 12.2, "surface_cell": {"a": 7.39, "b": 11.65, "gamma": 90.0}}}, "ground_state": {"method": "r²SCAN", "program": "dft", "energy_above_hull_meV_per_atom": 2, "magnetic_order": "none"}, "notes_on_the_results": {"notes": ["The cut breaks 30.2 Zr–Zr (3.08 to 3.42 Å), 9.3 Zr–N (2.27 to 2.32 Å) and 7.0 Zr–Ni (2.57 to 2.67 Å) bonds per nm², for the two new faces together."]}, "run_times": {"this_property": ["The learned potential PET-OMat, first guess at the structure, which DFT may not use (14 atoms): 7 s on 4 vCPUs (AMD EPYC).", "The learned potential PET-OMat, screening and relaxations of candidate slabs, 3 runs (at most 112 atoms): from 34 s (1 face) to 4.5 min (14 faces) on 16 vCPUs, summing to 6.1 min.", "r²SCAN relaxation in a fixed cell, 3 runs (cell with vacuum): from 48 s (14 atoms, 121 k-points, 6 steps) to 4.2 min (98 atoms, 16 k-points, 6 steps) on 16 vCPUs (Intel Xeon), summing to 7.6 min.", "r²SCAN single point, 6 runs: from 37 s (14 atoms, 1,020 k-points) to 3.2 min (98 atoms, 25 k-points, cell with vacuum) on 16 vCPUs (Intel Xeon), summing to 9.3 min.", "Together these used 6.2 vCPU-hours.", "These runs were for 3 cuts of its faces together."]}}